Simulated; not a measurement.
{"formula": "ZnGa2O4", "space_group": "Fd-3m", "property": "the electronic and static permittivities, Born charges and optical vibrations at Γ", "method": {"name": "the dielectric response, starting from the crystal as relaxed in r²SCANh", "program": "our DFT code", "run_in": "r²SCANh", "as_run": ["Our DFT code calculated the response to a field and the vibrations at Γ by perturbation theory in r²SCANh, for the relaxed crystal."], "by_quantity": ["birefringence: r²SCANh, of the electrons alone, at long wavelengths; in size", "refractive index: r²SCANh, of the electrons alone, at long wavelengths"], "in_general": "Perturbation theory gives the electronic permittivity and, except in most magnets, the Born charges. Where it can't take the ground state's functional, another stands in. Harmonic vibrations give the ions' part. Against measurements, r²SCAN's electronic permittivity was typically 5% off (HSE06's 2%), at worst 31% high or 66% low, and the top frequency 3%. Across 120 crystals, r²SCAN's static permittivity was typically 4% off below 20, and 21% above. Our DFT code gives the electrons' response and force constants. A repeat uses VASP. Our own scripts take slopes where runs give only forces or Berry phases, impose symmetry and sum rules, find the modes, and apply Gonze and Lee's formulas."}, "notes": ["Our DFT code calculated the response to a field and the vibrations at Γ by perturbation theory in r²SCANh, for the relaxed crystal."], "structure": {"origin_choice": 2, "cell": {"a": 8.304}, "sites": [["Zn", "8a", 0.125, 0.125, 0.125], ["Ga", "16d", 0.5, 0.5, 0.5], ["O", "32e", 0.2617, 0.2617, 0.2617]], "relaxed_in": "r²SCANh", "starting_structure": "a calculated one from the Materials Project"}, "values": {"electronic_permittivity": 3.67, "static_permittivity": 10.2, "refractive_index": 1.915, "birefringence": 0, "lowest_optical_vibration_at_Γ_in_cm⁻¹": 136, "highest_vibration_at_Γ_without_the_longitudinal_shift_in_cm⁻¹": 725, "highest_vibration_at_Γ_with_the_longitudinal_shift_in_cm⁻¹": 725}, "notes_on_the_results": {"notes": ["Electronic permittivity ε∞, with the ions held: 3.67. Well below the gap and above the vibrations, the mean gives a refractive index of 1.915.", "Born charges in e, as means over directions: Zn +2.23, Ga +3.10 (principal values +2.82, +2.82 and +3.65), O −2.11 (principal values −2.34, −1.99 and −1.99).", "Static permittivity, with the ions free and the cell held: 10.2. Of the 6.52 that the ions add to the mean, 4.56 comes from the vibration at 401 cm⁻¹ (kinetic energy 67% O and 33% Ga) and 1.29 from that at 335 cm⁻¹ (71% Ga, 19% Zn and 10% O). The lowest vibration that adds 0.1 or more is at 177 cm⁻¹ (55% Zn and 37% Ga), and adds 0.29. The polar vibrations' mean frequency, weighted by what each adds and taken over inverse squares, is 361 cm⁻¹.", "Optical vibrations at Γ, without the longitudinal shift, in cm⁻¹: 136 (×3), 177* (×3), 187 (×3), 223 (×2), 334 (×3), 335* (×3), 373 (×2), 401* (×3), 411, 428 (×3), 471 (×3), 563 (×2), 568* (×3), 619 (×3), 709, 725. Those marked * are infrared-active. The lowest one's kinetic energy is 94% Ga, and the highest one's 100% O. With the field that a long polar wave brings, the polar vibrations reach 684 cm⁻¹ at most, so the highest frequency is still the 725 of one that isn't polar."]}, "run_times": {"this_calculation": ["Our DFT code, r²SCANh DFPT Γ-point phonons with their ground state (14 atoms, 4×4×4 k-mesh): 6.5 min on 16 vCPUs (Intel Xeon).", "Our DFT code, r²SCANh single point (14 atoms, 16 k-points): 13 s on 16 vCPUs (Intel Xeon).", "Our DFT code, r²SCANh DFPT permittivity and Born charges with their ground state, 2 runs (14 atoms): 19 s (16 k-points) and 2.9 min (4×4×4 k-mesh) on 16 vCPUs.", "Together these used 2.6 vCPU-hours."]}}